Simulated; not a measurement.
{"formula": "La2O2Se", "space_group": "P-3m1", "property": "shifts of the vibrations at Γ with pressure", "method": {"name": "harmonic modes at Γ, from force constants by perturbation theory in r²SCAN, in cells with 2% less and more volume, with the shape and atoms relaxed", "program": "The DFT code, with our own scripts for the modes and their slopes", "known_error": "In our tests on 14 insulators without moments, half of 62 measured slopes, all under 10 cm⁻¹ per GPa, were met within 0.4, and nine in ten within 1.1."}, "notes": ["A Grüneisen parameter is −d ln ν/d ln V, and a slope is that times the frequency over the bulk modulus, both at zero pressure and 0 K.", "In our tests, two codes' Grüneisen parameters differed by up to 0.15 for lines above 170 cm⁻¹, and mostly by up to 0.4 for those from 90 to 150, and none under 90 was compared. For a line near 90 cm⁻¹ that pressure softens fast, they were −5.9 and −4.4.", "Polar modes are taken at their transverse frequencies.", "The remaining notes are on the crystal's structure and ground state.", "The gap in r²SCAN is typically 20 to 30% too narrow, by our tests."], "values": {"highest_mode_slope_cm-1_per_GPa": 1.8, "highest_mode_gruneisen_parameter": 0.46, "least_gruneisen_parameter_of_modes_from_50_cm-1": 0.46, "modes": [{"frequency_cm-1": 102, "symmetry": "Eg", "allowed_in": "Raman", "gruneisen_parameter": 1.5, "slope_cm-1_per_GPa": 1.6, "kinetic_energy_and_motion": "La 99%"}, {"frequency_cm-1": 128, "symmetry": "Eu", "allowed_in": "infrared", "gruneisen_parameter": 2.3, "slope_cm-1_per_GPa": 3.0, "kinetic_energy_and_motion": "Se 79%, La 20%"}, {"frequency_cm-1": 157, "symmetry": "A2u", "allowed_in": "infrared", "gruneisen_parameter": 2.6, "slope_cm-1_per_GPa": 4.3, "kinetic_energy_and_motion": "Se 75%, La 24%"}, {"frequency_cm-1": 196, "symmetry": "A1g", "allowed_in": "Raman", "gruneisen_parameter": 0.97, "slope_cm-1_per_GPa": 1.9, "kinetic_energy_and_motion": "La 97%"}, {"frequency_cm-1": 274, "symmetry": "Eu", "allowed_in": "infrared", "gruneisen_parameter": 2.32, "slope_cm-1_per_GPa": 6.5, "kinetic_energy_and_motion": "O 91%; stretches La–O"}, {"frequency_cm-1": 332, "symmetry": "Eg", "allowed_in": "Raman", "gruneisen_parameter": 1.59, "slope_cm-1_per_GPa": 5.4, "kinetic_energy_and_motion": "O 99%; stretches La–O"}, {"frequency_cm-1": 382, "symmetry": "A1g", "allowed_in": "Raman", "gruneisen_parameter": 0.7, "slope_cm-1_per_GPa": 2.8, "kinetic_energy_and_motion": "O 97%; stretches La–O"}, {"frequency_cm-1": 390, "symmetry": "A2u", "allowed_in": "infrared", "gruneisen_parameter": 0.46, "slope_cm-1_per_GPa": 1.8, "kinetic_energy_and_motion": "O 91%; stretches La–O"}], "bulk_modulus_GPa": 97, "percent_change_of_axes_for_1_percent_of_volume": {"a": 0.35, "c": 0.3}}, "structure": {"cell": {"a": 4.093, "c": 7.172}, "sites": [["La", "2d", "1/3", "2/3", 0.2885], ["O", "2d", "1/3", "2/3", 0.6236], ["Se", "1a", 0, 0, 0]], "relaxed_in": "r²SCAN", "starting_structure": "a measured one from the Crystallography Open Database"}, "ground_state": {"method": "r²SCAN", "program": "dft", "energy_above_hull_meV_per_atom": 0, "magnetic_order": "none"}, "notes_on_the_results": {"notes": ["A separate calculation of its harmonic spectrum, by frozen waves, found no imaginary mode at its own wavevectors."]}, "run_times": {"this_property": ["r²SCAN relaxation in a fixed cell, 5 runs (5 atoms, 450 k-points): from 11 s (2 steps) to 23 s (4 steps) on 4 vCPUs (AMD EPYC), summing to 84 s.", "r²SCAN DFPT Γ-point phonons with their ground state, 3 runs (5 atoms, 196 k-points): 9 to 14 s each on 16 vCPUs (AMD EPYC), summing to 35 s.", "Together these used 15 vCPU-minutes."]}}